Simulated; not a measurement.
{"formula": "La2VZnN", "space_group": "P4/mmm", "property": "optical response and colour of a metal", "method": {"name": "r²SCAN", "program": "dft", "known_error": "In our tests on 21 metals, its reflectance near 633 nm missed the measured one by 4 percentage points in the median, but by 19 to 28 in copper, TiN and AuAl₂, and in an earlier test by 38 in VN."}, "notes": ["The spectrum is that of independent particles, without local fields or spin–orbit coupling. The free electrons' damping isn't calculated, but taken as 0.1 eV. The transitions between bands are smeared by 0.1 eV, and their lifetimes, which would smooth peaks and dips, are left out.", "A reflectance is a flat surface's at normal incidence, and the colour is that of its mirror reflection in daylight. They and ε are means over polarisations. The film is free-standing and has that mean ε, and the sunlight is AM1.5G. The sphere is far smaller than the wavelength, and a value for a range is a mean over photon energy. The dip is the lowest clear local minimum from 390 to 750 nm, and its place is only rough.", "These are the figures of the magnetic order that is given, and can change much with that order. The plasma energy and colour can be far off if the moments are false. r²SCAN misplaces the f levels of La, so the transitions from or to them are unreliable.", "The lowest plasmon is taken as the first energy at which ε₁ rises through zero with an ε₂ under 2, or under 5 if that zero is sharp. The strongest peak of energy loss can lie far higher. Over 8 eV ε₁ often grazes zero, so the plasmon can be many eV wide, and another zero could have counted. Its energy hasn't been tested against measurement.", "The remaining notes are on the crystal's structure and ground state.", "r²SCAN can give a metal moments that are too large, or that the real one lacks, and can choose the wrong order."], "values": {"unscreened_plasma_energy_of_free_electrons_eV": 2.93, "least_unscreened_plasma_energy_over_polarisations_eV": 2.85, "polarisation_of_plasmon_and_onset": "none, as they are those of the mean ε", "lowest_plasmon_eV": 11.98, "interband_onset_eV": null, "reflectance_percent": {"450 nm": 58, "550 nm": 53, "633 nm": 52, "650 nm": 53}, "permittivity_at_633_nm": {"ε1": 0.25, "ε2": 19}, "dip_in_reflectance": {"wavelength_nm": 740, "reflectance_percent": 50}, "interband_ε2": {"0.5 eV": 46, "0.75 eV": 31, "1 eV": 21, "1.25 eV": 28, "1.5 eV": 21, "2 eV": 19, "3 eV": 8.5, "5 eV": 7.1}, "colour_CIELAB": {"L*": 78, "a*": 0, "b*": -4, "C*": 4}, "sunlight_absorbed_by_an_opaque_piece_percent": 45, "daylight_through_a_10_nm_film_percent": 24, "width_of_hyperbolic_range_eV": 0.0, "absorption_of_a_small_sphere_in_water_um2_per_um3": {"400 to 700 nm": 18, "700 to 1350 nm": 6.1}, "mean_interband_ε2_from_800_to_2500_nm": 28}, "structure": {"cell": {"a": 5.305, "c": 3.859}, "sites": [["La", "2e", 0, 0.5, 0.5], ["V", "1a", 0, 0, 0], ["Zn", "1c", 0.5, 0.5, 0], ["N", "1b", 0, 0, 0.5]], "relaxed_in": "r²SCAN", "starting_structure": "a calculated one from the Alexandria database"}, "ground_state": {"method": "r²SCAN", "program": "dft", "energy_above_hull_meV_per_atom": 30, "magnetic_order": "antiferromagnetic"}, "notes_on_the_results": {"notes": ["The free electrons' plasma energy is 2.93 eV (3.0 across c and 2.8 along c). The mean ε₁ first rises through zero at 0.94 eV, but with an ε₂ of 23 that is too damped to count as a plasmon. The lowest zero that is sharp, or has little loss, is the plasmon at 11.98 eV.", "Up to 8 eV, the mean ε₂ of the transitions between bands has a local peak of 7.1 at 5.1 eV. It is already over 1 at 0.3 eV, the lowest energy that is looked at, so no onset is given. A clear window, in which it stays under 1 just above the plasmon, is looked for only where the plasmon lies under 5 eV.", "At 633 nm, by axis, ε is 1.4 + 17i across c and −2.0 + 24i along c. Depending on the polarisation, it reflects 49% across c and 58% along c, a contrast of 9 points.", "The absorption of a small sphere of it in water has no strong, clear peak between 0.5 and 5 eV, but rises to 56 μm² per μm³ by 5 eV. The sphere's plasmon needs ε₁ near −3.5 and a small ε₂.", "From 1.86 eV to 2.39 eV, ε₁ is negative for one polarisation and positive for another, and that is the widest of several such stretches. But to count as hyperbolic it has to be larger in size than ε₂ in both, and no such range is 0.05 eV wide. Within that stretch it comes nearest at 2.20 eV, where ε is 3.3 + 17i across c and −6.3 + 20i along c."]}, "run_times": {"this_property": ["r²SCAN single point with independent-particle optics (10 atoms, 400 k-points, 200-point k-mesh for the optics, 173 bands, k·p interpolation between the k-points, spin-polarised): 63 s on 16 vCPUs (AMD EPYC)."]}}